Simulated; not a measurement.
{"formula": "Ba2AgAu6Si", "space_group": "R-3m", "property": "optical response and colour of a metal", "method": {"name": "r²SCAN", "program": "dft", "known_error": "In our tests on 21 metals, its reflectance near 633 nm missed the measured one by 4 percentage points in the median, but by 19 to 28 in copper, TiN and AuAl₂, and in an earlier test by 38 in VN."}, "notes": ["The spectrum is that of independent particles, without local fields or spin–orbit coupling. The free electrons' damping isn't calculated, but taken as 0.1 eV. The transitions between bands are smeared by 0.1 eV, and their lifetimes, which would smooth peaks and dips, are left out.", "A reflectance is a flat surface's at normal incidence, and the colour is that of its mirror reflection in daylight. They and ε are means over polarisations. The film is free-standing and has that mean ε, and the sunlight is AM1.5G. The sphere is far smaller than the wavelength, and a value for a range is a mean over photon energy. The dip is the lowest clear local minimum from 390 to 750 nm, and its place is only rough.", "r²SCAN puts the filled d bands of Au too high, so any transitions from them begin too low, in a true metal by some tenths of an eV.", "The lowest plasmon is taken as the first energy at which ε₁ rises through zero with an ε₂ under 2, or under 5 if that zero is sharp."], "values": {"unscreened_plasma_energy_of_free_electrons_eV": 4.23, "least_unscreened_plasma_energy_over_polarisations_eV": 2.86, "polarisation_of_plasmon_and_onset": "across c", "lowest_plasmon_eV": null, "interband_onset_eV": null, "reflectance_percent": {"450 nm": 54, "550 nm": 48, "633 nm": 54, "650 nm": 55}, "permittivity_at_633_nm": {"ε1": -4.1, "ε2": 12}, "dip_in_reflectance": {"wavelength_nm": 560, "reflectance_percent": 48}, "interband_ε2": {"0.5 eV": 43, "0.75 eV": 33, "1 eV": 30, "1.25 eV": 24, "1.5 eV": 17, "2 eV": 12, "3 eV": 6.4, "5 eV": 4.9}, "plasmonic_quality_−ε1/ε2_at_633_nm": 0.33, "colour_CIELAB": {"L*": 76, "a*": 3, "b*": -3, "C*": 4}, "sunlight_absorbed_by_an_opaque_piece_percent": 40, "daylight_through_a_10_nm_film_percent": 35, "width_of_hyperbolic_range_eV": 0.0, "absorption_of_a_small_sphere_in_water_um2_per_um3": {"400 to 700 nm": 26, "700 to 1350 nm": 6.4}, "mean_interband_ε2_from_800_to_2500_nm": 28}, "structure": {"cell": {"a": 6.691, "c": 19.029}, "sites": [["Ba", "6c", 0, 0, 0.2813], ["Ag", "3a", 0, 0, 0], ["Au", "18h", 0.143, 0.857, 0.113], ["Si", "3b", 0, 0, 0.5]], "relaxed_in": "r²SCAN", "starting_structure": "a calculated one from the Alexandria database"}, "ground_state": {"method": "r²SCAN", "program": "dft", "energy_above_hull_meV_per_atom": 57, "magnetic_order": "none"}, "notes_on_the_results": {"notes": ["The free electrons' plasma energy is 4.23 eV (4.8 across c and 2.9 along c). The plasmon is given for light polarised across c, where the crystal conducts best. That polarisation's ε₁ first rises through zero at 6.80 eV, but with an ε₂ of 2.8 that is too damped to count as a plasmon. With such a loss a zero counts only if its width is under a fifth of its energy, and this one's width is 5.04 eV. That polarisation has no plasmon up to 20 eV.", "For light polarised across c, the ε₂ of the transitions between bands is already over 1 at 0.3 eV, the lowest energy that is looked at, so no onset is given.", "At 633 nm, depending on the polarisation, it reflects 57% across c and 49% along c, a contrast of 8 points.", "The absorption of a small sphere of it in water has no strong, clear peak between 0.5 and 5 eV, but rises to 86 μm² per μm³ by 5 eV. The sphere's plasmon needs ε₁ near −3.5 and a small ε₂.", "From 5.72 eV to 6.80 eV, ε₁ is negative for one polarisation and positive for another, and that is the widest of several such stretches. But to count as hyperbolic it has to be larger in size than ε₂ in both, and no such range is 0.05 eV wide. Within that stretch it comes nearest at 6.08 eV, where ε is −0.25 + 3.2i across c and 0.29 + 3.5i along c.", "The remaining notes are on the crystal's structure and ground state.", "The crystal's relaxation began in space group C2/m with 10 atoms in the primitive cell, and ended within 0.03 Å of the higher symmetry of space group R-3m."]}, "run_times": {"this_property": ["r²SCAN single point with independent-particle optics (10 atoms, 280 k-points, 140-point k-mesh for the optics, 159 bands, k·p interpolation between the k-points): 51 s on 16 vCPUs (AMD EPYC)."]}}